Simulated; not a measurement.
{"series": "Ions by the loss of MeCp from M(MeCp)(CO)2, in the gas", "what_changes": "the central atom, M", "about": "These values are gathered from the members' own records, and the series may have further members that aren't given here. A pair of members is compared in the methods that have both. The methods disagree on it if two put it in opposite orders, each by more than any stated margin, and it's otherwise too close to tell if one is within that margin. Signs are counted likewise. A percentage is null where the mean size is within the margin. Agreement between methods doesn't show that they're right.", "quantities": [{"quantity": "the threshold at 0 K of dissociative attachment, with the electron on what is lost, in eV", "methods_and_checks": ["A threshold is the least energy that an electron has to bring for the parts at rest, with no barrier or resonance calculated, and a negative one means that the step gives out energy. Single points in PySCF, in a triple-zeta basis with diffuse functions (quadruple zeta for CCSD(T)), on ωB97X-D3(BJ) structures, with a shared spin–orbit shift and, unless the value is vertical, zero-point energy. A member may never have been made. Each ion has the lowest form that any start reached. Other isomers weren't searched for, and may lie lower. Thresholds of attachment aren't checked against measurements."], "members": [{"member": "e⁻ + Mo(MeCp)(CO)2 → Mo(CO)2 + MeCp⁻", "note": "The singlet of Mo(CO)2 lies too close to its triplet to be sure of its spin.", "ωB97M-V": 2.85, "PBE0-D3(BJ)": 2.73, "r²SCAN-D4": 2.66, "B2GP-PLYP-D3(BJ)": 2.96}, {"member": "e⁻ + Mn(MeCp)(CO)2 → Mn(CO)2 + MeCp⁻", "note": "The methods disagree on the spin of Mn(MeCp)(CO)2: the singlet is lower in B2GP-PLYP-D3(BJ), by up to 0.26 eV. The relaxed Mn(MeCp)(CO)2 is taken as the triplet in every method. In the reference determinant of B2GP-PLYP-D3(BJ), Mn(MeCp)(CO)2 is a mixture of spins (⟨S²⟩ is 2.27, against 2.00 for a pure triplet), which makes B2GP-PLYP-D3(BJ) less sure. Its own record has more doubts.", "ωB97M-V": 2.11, "PBE0-D3(BJ)": 1.76, "r²SCAN-D4": 1.97, "B2GP-PLYP-D3(BJ)": 2.15}, {"member": "e⁻ + Co(MeCp)(CO)2 → Co(CO)2 + MeCp⁻", "note": "In the reference determinant of B2GP-PLYP-D3(BJ), Co(CO)2 is a mixture of spins (⟨S²⟩ is 0.92, against 0.75 for a pure doublet), which makes B2GP-PLYP-D3(BJ) less sure.", "ωB97M-V": 1.7, "PBE0-D3(BJ)": 1.8, "r²SCAN-D4": 2.25, "B2GP-PLYP-D3(BJ)": 2.21}, {"member": "e⁻ + Rh(MeCp)(CO)2 → Rh(CO)2 + MeCp⁻", "ωB97M-V": 2.09, "PBE0-D3(BJ)": 2.1, "r²SCAN-D4": 2.17, "B2GP-PLYP-D3(BJ)": 2.43}, {"member": "e⁻ + Ir(MeCp)(CO)2 → Ir(CO)2 + MeCp⁻", "ωB97M-V": 2.39, "PBE0-D3(BJ)": 2.55, "r²SCAN-D4": 2.53, "B2GP-PLYP-D3(BJ)": 2.74}], "agreement": {"margin": 0.05, "all methods": {"on_each_member's_sign": {"agree": 5, "disagree": 0}, "on_each_pair's_order": {"agree": 7, "disagree": 2, "too_close_to_tell": 1}}, "PBE0-D3(BJ) against ωB97M-V": {"on_each_member's_sign": {"agree": 5, "disagree": 0}, "on_each_pair's_order": {"agree": 8, "disagree": 0, "too_close_to_tell": 2}, "mean_difference": -0.04, "mean_absolute_difference_as_percent_of_the_mean_size": 6.6, "mean_absolute_difference_in_changes_between_members_as_percent_of_their_mean_size": 47.7}, "r²SCAN-D4 against ωB97M-V": {"on_each_member's_sign": {"agree": 5, "disagree": 0}, "on_each_pair's_order": {"agree": 7, "disagree": 2, "too_close_to_tell": 1}, "mean_difference": 0.088, "mean_absolute_difference_as_percent_of_the_mean_size": 9.9, "mean_absolute_difference_in_changes_between_members_as_percent_of_their_mean_size": 67.7}, "B2GP-PLYP-D3(BJ) against ωB97M-V": {"on_each_member's_sign": {"agree": 5, "disagree": 0}, "on_each_pair's_order": {"agree": 8, "disagree": 1, "too_close_to_tell": 1}, "mean_difference": 0.27, "mean_absolute_difference_as_percent_of_the_mean_size": 12.1, "mean_absolute_difference_in_changes_between_members_as_percent_of_their_mean_size": 45.4}}}, {"quantity": "the threshold at 0 K of dissociative ionisation, in eV", "methods_and_checks": ["A threshold is the least energy that an electron has to bring for the parts at rest, with no barrier or resonance calculated, and a negative one means that the step gives out energy. Single points in PySCF, in a triple-zeta basis with diffuse functions (quadruple zeta for CCSD(T)), on ωB97X-D3(BJ) structures, with a shared spin–orbit shift and, unless the value is vertical, zero-point energy. A member may never have been made. Each ion has the lowest form that any start reached. Other isomers weren't searched for, and may lie lower. The check that follows covers only the members that are marked as within it. On 16 measured thresholds of dissociative ionisation (of halomethanes, three hydrides and three carbonyls), ωB97M-V is off by a mean of 0.25 eV (2.1%), which passes the limit of 3% that was set beforehand, as do its trends."], "members": [{"member": "e⁻ + Mo(MeCp)(CO)2 → Mo(CO)2⁺ + MeCp + 2 e⁻", "ωB97M-V": 11.07, "PBE0-D3(BJ)": 11.35, "r²SCAN-D4": 11.48, "B2GP-PLYP-D3(BJ)": 11.74}, {"member": "e⁻ + Mn(MeCp)(CO)2 → Mn(CO)2⁺ + MeCp + 2 e⁻", "note": "The methods disagree on the spin of Mn(MeCp)(CO)2: the singlet is lower in B2GP-PLYP-D3(BJ), by up to 0.26 eV. The relaxed Mn(MeCp)(CO)2 is taken as the triplet in every method. In the reference determinant of B2GP-PLYP-D3(BJ), Mn(MeCp)(CO)2 is a mixture of spins (⟨S²⟩ is 2.27, against 2.00 for a pure triplet), which makes B2GP-PLYP-D3(BJ) less sure.", "ωB97M-V": 9.86, "PBE0-D3(BJ)": 9.97, "r²SCAN-D4": 10.68, "B2GP-PLYP-D3(BJ)": 10.3}, {"member": "e⁻ + Co(MeCp)(CO)2 → Co(CO)2⁺ + MeCp + 2 e⁻", "ωB97M-V": 9.96, "PBE0-D3(BJ)": 10.2, "r²SCAN-D4": 11.09, "B2GP-PLYP-D3(BJ)": 11.61}, {"member": "e⁻ + Rh(MeCp)(CO)2 → Rh(CO)2⁺ + MeCp + 2 e⁻", "note": "The methods disagree on the spin of Rh(CO)2⁺: the triplet is lower in ωB97M-V, by up to 0.08 eV. The relaxed Rh(CO)2⁺ is taken as the singlet in every method.", "ωB97M-V": 11.35, "PBE0-D3(BJ)": 11.5, "r²SCAN-D4": 11.68, "B2GP-PLYP-D3(BJ)": 12.07}, {"member": "e⁻ + Ir(MeCp)(CO)2 → Ir(CO)2⁺ + MeCp + 2 e⁻", "note": "The triplet of Ir(CO)2⁺ lies too close to its singlet to be sure of its spin.", "ωB97M-V": 12.48, "PBE0-D3(BJ)": 12.55, "r²SCAN-D4": 12.55, "B2GP-PLYP-D3(BJ)": 12.92}], "agreement": {"margin": 0.05, "all methods": {"on_each_member's_sign": {"agree": 5, "disagree": 0}, "on_each_pair's_order": {"agree": 10, "disagree": 0}}, "PBE0-D3(BJ) against ωB97M-V": {"on_each_member's_sign": {"agree": 5, "disagree": 0}, "on_each_pair's_order": {"agree": 10, "disagree": 0}, "mean_difference": 0.17, "mean_absolute_difference_as_percent_of_the_mean_size": 1.6, "mean_absolute_difference_in_changes_between_members_as_percent_of_their_mean_size": 8.3}, "r²SCAN-D4 against ωB97M-V": {"on_each_member's_sign": {"agree": 5, "disagree": 0}, "on_each_pair's_order": {"agree": 10, "disagree": 0}, "mean_difference": 0.552, "mean_absolute_difference_as_percent_of_the_mean_size": 5.0, "mean_absolute_difference_in_changes_between_members_as_percent_of_their_mean_size": 39.4}, "B2GP-PLYP-D3(BJ) against ωB97M-V": {"on_each_member's_sign": {"agree": 5, "disagree": 0}, "on_each_pair's_order": {"agree": 10, "disagree": 0}, "mean_difference": 0.784, "mean_absolute_difference_as_percent_of_the_mean_size": 7.2, "mean_absolute_difference_in_changes_between_members_as_percent_of_their_mean_size": 40.7}}}, {"quantity": "the threshold at 0 K of dissociative attachment, with the electron on what remains, in eV", "methods_and_checks": ["A threshold is the least energy that an electron has to bring for the parts at rest, with no barrier or resonance calculated, and a negative one means that the step gives out energy. Single points in PySCF, in a triple-zeta basis with diffuse functions (quadruple zeta for CCSD(T)), on ωB97X-D3(BJ) structures, with a shared spin–orbit shift and, unless the value is vertical, zero-point energy. A member may never have been made. Each ion has the lowest form that any start reached. Other isomers weren't searched for, and may lie lower. Thresholds of attachment aren't checked against measurements."], "members": [{"member": "e⁻ + Mo(MeCp)(CO)2 → Mo(CO)2⁻ + MeCp", "ωB97M-V": 3.36, "PBE0-D3(BJ)": 3.0, "r²SCAN-D4": 2.77, "B2GP-PLYP-D3(BJ)": 3.26}, {"member": "e⁻ + Mn(MeCp)(CO)2 → Mn(CO)2⁻ + MeCp", "note": "The methods disagree on the spin of Mn(MeCp)(CO)2: the singlet is lower in B2GP-PLYP-D3(BJ), by up to 0.26 eV. The relaxed Mn(MeCp)(CO)2 is taken as the triplet in every method. The methods disagree on the spin of Mn(CO)2⁻: the quintet is lower in ωB97M-V, by up to 0.03 eV. The relaxed Mn(CO)2⁻ is taken as the triplet in every method. Its own record has more doubts.", "ωB97M-V": 3.0, "PBE0-D3(BJ)": 2.6, "r²SCAN-D4": 2.79, "B2GP-PLYP-D3(BJ)": 3.53}, {"member": "e⁻ + Co(MeCp)(CO)2 → Co(CO)2⁻ + MeCp", "note": "The methods disagree on the spin of Co(CO)2⁻: the triplet is lower in B2GP-PLYP-D3(BJ), by up to 0.11 eV. The relaxed Co(CO)2⁻ is taken as the singlet in every method. The double hybrid lies 1.61 eV outside the other functionals' range for this value. Either side may be wrong, as where one determinant describes a species badly. Its own record has more doubts.", "ωB97M-V": 2.62, "PBE0-D3(BJ)": 2.46, "r²SCAN-D4": 2.71, "B2GP-PLYP-D3(BJ)": 4.32}, {"member": "e⁻ + Rh(MeCp)(CO)2 → Rh(CO)2⁻ + MeCp", "ωB97M-V": 1.88, "PBE0-D3(BJ)": 1.63, "r²SCAN-D4": 1.45, "B2GP-PLYP-D3(BJ)": 1.56}, {"member": "e⁻ + Ir(MeCp)(CO)2 → Ir(CO)2⁻ + MeCp", "note": "ωB97M-V lies 0.32 eV outside the other functionals' range for this value, so the main value is unsure. In smaller compounds of transition metals where it did so, CCSD(T) usually lay towards the others.", "ωB97M-V": 2.37, "PBE0-D3(BJ)": 2.06, "r²SCAN-D4": 1.78, "B2GP-PLYP-D3(BJ)": 2.02}], "agreement": {"margin": 0.05, "all methods": {"on_each_member's_sign": {"agree": 5, "disagree": 0}, "on_each_pair's_order": {"agree": 7, "disagree": 3}}, "PBE0-D3(BJ) against ωB97M-V": {"on_each_member's_sign": {"agree": 5, "disagree": 0}, "on_each_pair's_order": {"agree": 10, "disagree": 0}, "mean_difference": -0.296, "mean_absolute_difference_as_percent_of_the_mean_size": 11.2, "mean_absolute_difference_in_changes_between_members_as_percent_of_their_mean_size": 16.4}, "r²SCAN-D4 against ωB97M-V": {"on_each_member's_sign": {"agree": 5, "disagree": 0}, "on_each_pair's_order": {"agree": 9, "disagree": 0, "too_close_to_tell": 1}, "mean_difference": -0.346, "mean_absolute_difference_as_percent_of_the_mean_size": 14.4, "mean_absolute_difference_in_changes_between_members_as_percent_of_their_mean_size": 48.5}, "B2GP-PLYP-D3(BJ) against ωB97M-V": {"on_each_member's_sign": {"agree": 5, "disagree": 0}, "on_each_pair's_order": {"agree": 7, "disagree": 3}, "mean_difference": 0.292, "mean_absolute_difference_as_percent_of_the_mean_size": 22.7, "mean_absolute_difference_in_changes_between_members_as_percent_of_their_mean_size": 137.9}}}]}